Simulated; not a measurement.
{"formula": "Th3PN3", "space_group": "R-3", "property": "electric field gradients and quadrupole couplings", "method": {"name": "r²SCAN", "program": "dft", "known_error": "In our tests on 74 crystals, 83 quadrupole couplings of various elements lay typically 10% from the measured ones, and within 25% four times in five, though small ones can be far off."}, "notes": ["The gradients are for atoms at rest. Vzz is the tensor's principal value of largest size. A coupling is the size of eQVzz/h, for the isotope's tabulated quadrupole moment Q (Stone, IAEA, INDC(NDS)-0833, 2021).", "Spin–orbit coupling is left out, which can move the gradients at and beside Th. In our tests it moved some heavy elements' by next to nothing, and Bi's in Bi₂Se₃ by over half.", "We haven't compared a gradient at Th with measurement, so the known error doesn't cover it."], "structure": {"cell": {"a": 6.986, "c": 21.035}, "sites": [["Th", "18f", 0.0036, 0.3545, 0.4028], ["P", "6c", 0, 0, 0.1668], ["N", "18f", 0.0087, 0.3213, 0.6231]], "relaxed_in": "r²SCAN", "starting_structure": "a calculated one from the Alexandria database"}, "values": {"sites": {"Th": {"Vzz_1e21_V_per_m2": 46.5, "asymmetry": 0.4, "isotope": "229Th", "quadrupole_coupling_size_MHz": 3498, "highest_NQR_line_MHz": 1019}, "P": {"Vzz_1e21_V_per_m2": 0.24, "asymmetry": 0.0}, "N": {"Vzz_1e21_V_per_m2": 0.95, "asymmetry": 0.67, "Vzz_axis": "at 49° to its shortest bond (to Th)", "isotope": "14N", "quadrupole_coupling_size_MHz": 0.468, "highest_NQR_line_MHz": 0.43}}}, "ground_state": {"method": "r²SCAN", "program": "dft", "energy_above_hull_meV_per_atom": 22, "magnetic_order": "none"}, "notes_on_the_results": {"notes": ["By Löwdin's projections, N's p orbital along the axis of Vzz holds 1.35 electrons, and the two across it 1.37 each on average. These counts move charge from anions to cations, so they compare only between sites with like neighbours, and to about 0.03 electron. In our tests an imbalance of under 0.2 electron followed the gradient poorly.", "The remaining notes are on the crystal's structure and ground state.", "At its size, the gap in r²SCAN is typically 20 to 40% too narrow, by our tests, and can be under half the real one."]}, "run_times": {"this_property": ["r²SCAN single point with electric field gradients (14 atoms, 162 k-points): 21 s on 4 vCPUs (Intel Xeon).", "r²SCAN single point (14 atoms, 162 k-points): 27 s on 4 vCPUs (Intel Xeon).", "Together these used 3.2 vCPU-minutes."]}}